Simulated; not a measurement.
{"formula": "La3SnN", "space_group": "Pm-3m", "property": "electric field gradients and quadrupole couplings", "method": {"name": "r²SCAN+rVV10", "program": "dft", "known_error": "In our tests on 74 crystals, 83 quadrupole couplings of various elements lay typically 10% from the measured ones, and within 25% four times in five, though small ones can be far off."}, "notes": ["The gradients are for atoms at rest. Vzz is the tensor's principal value of largest size. A coupling is the size of eQVzz/h, for the isotope's tabulated quadrupole moment Q (Stone, IAEA, INDC(NDS)-0833, 2021).", "Spin–orbit coupling is left out, which can move the gradients at and beside Sn. In our tests it moved some heavy elements' by next to nothing, and Bi's in Bi₂Se₃ by over half."], "structure": {"cell": {"a": 5.089}, "sites": [["La", "3c", 0, 0.5, 0.5], ["Sn", "1a", 0, 0, 0], ["N", "1b", 0.5, 0.5, 0.5]], "relaxed_in": "r²SCAN+rVV10", "starting_structure": "a calculated one from the Materials Project"}, "values": {"sites": {"La": {"Vzz_1e21_V_per_m2": -28.1, "asymmetry": 0.0, "Vzz_axis": "along ⟨100⟩ (towards a neighbouring N)", "isotope": "139La", "quadrupole_coupling_size_MHz": 140, "highest_NQR_line_MHz": 30.0}, "Sn": {"Vzz_1e21_V_per_m2": 0.0}, "N": {"Vzz_1e21_V_per_m2": 0.0}}}, "ground_state": {"method": "r²SCAN+rVV10", "program": "dft", "energy_above_hull_meV_per_atom": 0, "magnetic_order": "none"}, "notes_on_the_results": {"notes": ["Among the atoms of La, Vzz lies along 3 different directions."]}, "run_times": {"this_property": ["r²SCAN+rVV10 single point with electric field gradients, 2 runs (5 atoms): 14 s (1,458 k-points) and 20 s (3,456 k-points) on 4 vCPUs (AMD EPYC)."]}}